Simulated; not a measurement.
{"formula": "Bi2(SO4)3", "space_group": "R-3", "property": "surface energy and band edges", "of": {"face": "(1 0 -1 4)", "termination": "O, with BiO at 0.14 Å beneath it as cut"}, "method": {"name": "r²SCAN on a slab", "program": "dft"}, "notes": ["The cut breaks 6.6 Bi–O (2.35 to 2.39 Å) bonds per nm², for the two new faces together.", "The slab is bare and stoichiometric. A learned potential (PET-OMat) chose its cut and starting positions, from which r²SCAN relaxed it.", "The values leave out spin–orbit coupling.", "The remaining notes are on the crystal's structure and ground state.", "With spin–orbit coupling a gap in r²SCAN is usually too narrow, so it needn't be nearer the real one than the gap without."], "caution": "Some of these results are doubtful; see the notes after them.", "values": {"surface_energy_J_per_m2": null, "ionisation_energy_eV": null, "electron_affinity_eV": null}, "structure": {"cell": {"a": 9.114, "c": 24.011}, "sites": [["Bi", "6c", 0, 0, 0.1417], ["Bi", "6c", 0, 0, 0.3501], ["S", "18f", 0.0068, 0.2849, 0.7489], ["O", "18f", 0.006, 0.787, 0.1949], ["O", "18f", 0.0263, 0.2213, 0.0848], ["O", "18f", 0.0662, 0.4971, 0.0619], ["O", "18f", 0.091, 0.2215, 0.7105]], "relaxed_in": "r²SCAN", "starting_structure": "a calculated one from the Alexandria database", "slab": {"atoms": 102, "thickness_A": 14.3, "surface_cell": {"a": 9.11, "b": 13.22, "gamma": 90.0}}}, "ground_state": {"method": "r²SCAN", "program": "dft", "energy_above_hull_meV_per_atom": 25, "magnetic_order": "none"}, "notes_on_the_results": {"notes": ["More than 3.5 Å below the face, neighbouring atoms move 1.0 Å against each other as the slab relaxes, so it may no longer be a piece of this crystal. So its figures are unreliable, and none is given as a value.", "The remaining notes are on the crystal's structure and ground state.", "The crystal lies 25 meV per atom above another structure of this formula, one from the Materials Project in space group C2/c.", "Without spin–orbit coupling, a wide gap in r²SCAN of an oxide of Bi is typically within about 10% of the measured edge of absorption."], "on_the_method": {"known_error": "None applies, since it gives no value."}}, "run_times": {"this_property": ["The learned potential PET-OMat, first guess at the structure, which DFT may not use (34 atoms): 15 s on 4 vCPUs (AMD EPYC).", "The learned potential PET-OMat, screening and relaxations of candidate slabs, 4 runs: from 3.5 min (at most 128 atoms, 1 face) to 11 min (at most 128 atoms, 9 faces) on 16 vCPUs (AMD EPYC), summing to 31 min.", "r²SCAN relaxation in a fixed cell, 7 runs (4 k-points, cell with vacuum): from 27 s (68 atoms, 8 steps) to 2.4 min (102 atoms, 16 steps) on 16 vCPUs (AMD EPYC), summing to 6.3 min.", "r²SCAN single point, 12 runs: from 12 s (68 atoms, 4 k-points, cell with vacuum) to 54 s (102 atoms, 9 k-points, cell with vacuum) on 16 vCPUs (AMD EPYC), summing to 5.0 min.", "r²SCAN single point (34 atoms, 3×3×3 k-mesh): 17 s on 4 vCPUs (AMD EPYC).", "r²SCAN single point with band energies, 3 runs (102 atoms, 9 k-points, cell with vacuum): from 43 s (bands at 6 k-points) to 80 s (bands at 14 k-points) on 16 vCPUs (AMD EPYC), summing to 2.9 min.", "r²SCAN single point with band energies, 2 runs (34 atoms, bands at 1 k-point): 14 s (2×2×2 k-mesh) and 15 s (16 k-points) on 4 vCPUs (AMD EPYC).", "HSE06 single point with band energies (34 atoms, 2×2×2 k-mesh, bands at 1 k-point): 26 s on 16 vCPUs (AMD EPYC).", "HSE06 single point, 3 runs (68 atoms, 4 k-points, cell with vacuum): 55 s to 1.7 min each on 16 vCPUs (AMD EPYC), summing to 3.6 min.", "Together these used 13 vCPU-hours.", "These runs were for 4 cuts of its faces together."]}}